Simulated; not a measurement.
{"formula": "Rb3CuBr5", "space_group": "I422", "property": "electric field gradients and quadrupole couplings", "method": {"name": "r²SCAN+U+rVV10 (U = 3 eV on Cu)", "program": "dft", "known_error": "In our tests on 74 crystals, none a known magnet or with a U, 83 quadrupole couplings lay typically 10% from the measured ones, but small ones can be far off, and in four salts with nearly degenerate d orbitals Fe's Mössbauer splittings were mostly 1.6 to 3 times too large."}, "notes": ["The gradients are for atoms at rest. Vzz is the tensor's principal value of largest size. A coupling is the size of eQVzz/h, for the isotope's tabulated quadrupole moment Q (Stone, IAEA, INDC(NDS)-0833, 2021). A site's number counts its element's sites in the structure's order.", "The gradients are those of the magnetic state, whose order, uneven filling of the orbitals or slight distortion can give a site a gradient or an asymmetry that the structure's symmetry forbids. Where it makes a site's atoms differ, the largest is given. An NQR line leaves out the hyperfine field of that order, which would split it.", "The remaining notes are on the crystal's structure and ground state.", "In our tests on five chlorides and bromides, the gap in r²SCAN with a U was up to 1.5 eV too narrow.", "r²SCAN+U+rVV10 can choose the wrong magnetic order, or give one to a crystal that really has none.", "With a U, an order of the d orbitals can distort a crystal far more than it really does."], "caution": "The crystal's structure or ground state is in some doubt; see the notes after the results.", "values": {"sites": {"Rb1": {"Vzz_1e21_V_per_m2": 1.43, "asymmetry": 0.0, "isotope": "87Rb", "quadrupole_coupling_size_MHz": 4.61, "highest_NQR_line_MHz": 2.3}, "Rb2": {"Vzz_1e21_V_per_m2": -4.6, "asymmetry": 0.0, "isotope": "87Rb", "quadrupole_coupling_size_MHz": 14.8, "highest_NQR_line_MHz": 7.42}, "Rb3": {"Vzz_1e21_V_per_m2": -3.76, "asymmetry": 0.23, "isotope": "87Rb", "quadrupole_coupling_size_MHz": 12.1, "highest_NQR_line_MHz": 6.12}, "Cu": {"Vzz_1e21_V_per_m2": -16.4, "asymmetry": 0.04, "Vzz_axis": "at right angles to c", "isotope": "63Cu", "quadrupole_coupling_size_MHz": 87.3, "highest_NQR_line_MHz": 43.7}, "Br1": {"Vzz_1e21_V_per_m2": 0.44, "asymmetry": 0.0, "isotope": "79Br", "quadrupole_coupling_size_MHz": 3.3, "highest_NQR_line_MHz": 1.65}, "Br2": {"Vzz_1e21_V_per_m2": 24.1, "asymmetry": 0.22, "isotope": "79Br", "quadrupole_coupling_size_MHz": 180, "highest_NQR_line_MHz": 90.6}}}, "structure": {"cell": {"a": 8.967, "c": 15.125}, "sites": [["Rb", "2a", 0, 0, 0], ["Rb", "2b", 0, 0, 0.5], ["Rb", "8j", 0.1587, 0.6587, 0.25], ["Cu", "4c", 0, 0.5, 0], ["Br", "4e", 0, 0, 0.2706], ["Br", "16k", 0.1277, 0.3391, 0.0994]], "relaxed_in": "r²SCAN+U+rVV10 (U = 3 eV on Cu)", "starting_structure": "a calculated one from the Alexandria database"}, "ground_state": {"method": "r²SCAN+U+rVV10", "program": "dft", "energy_above_hull_meV_per_atom": 9, "magnetic_order": "ferromagnetic", "kind_of_order_is_decided_in_this_method": false}, "notes_on_the_results": {"notes": ["Among the atoms of Cu, Vzz lies along 2 different directions.", "By Löwdin's projections, Cu's d orbitals hold 9.49 electrons, and dxy + dx²−y² − (dxz + dyz)/2 − dz² is −0.47, with z along the axis of Vzz. These counts move charge from anions to cations, so they compare only between sites with like neighbours, and to about 0.03 electron. A positive imbalance makes Vzz more positive, but uneven p orbitals, which aren't counted, often outweigh it.", "The remaining notes are on the crystal's structure and ground state.", "The crystal's relaxation began in space group I4/mcm with 18 atoms in the primitive cell, and didn't keep that symmetry.", "The magnetic order is undecided, since the lowest states are too close to rank with confidence.", "The electrons with a U may settle in several states, and this is the lowest that a search found in this cell."]}, "run_times": {"this_property": ["r²SCAN+U+rVV10 single point with electric field gradients (18 atoms, 128 k-points, spin-polarised): 1.8 min on 16 vCPUs (Intel Xeon).", "r²SCAN+U+rVV10 single point (18 atoms, 128 k-points, spin-polarised): 2.3 min on 16 vCPUs (Intel Xeon).", "Together these used 66 vCPU-minutes."]}}